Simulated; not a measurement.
{"formula": "Mg2AgAl", "space_group": "Cmcm", "property": "optical response and colour of a metal", "method": {"name": "r²SCAN", "program": "dft", "known_error": "In our tests on 21 metals, its reflectance near 633 nm missed the measured one by 4 percentage points in the median, but by 19 to 28 in copper, TiN and AuAl₂, and in an earlier test by 38 in VN."}, "notes": ["The spectrum is that of independent particles, without local fields or spin–orbit coupling. The free electrons' damping isn't calculated, but taken as 0.1 eV. The transitions between bands are smeared by 0.1 eV, and their lifetimes, which would smooth peaks and dips, are left out.", "A reflectance is a flat surface's at normal incidence, and the colour is that of its mirror reflection in daylight. They and ε are means over polarisations. The film is free-standing and has that mean ε, and the sunlight is AM1.5G. The sphere is far smaller than the wavelength, and a value for a range is a mean over photon energy. The dip is the lowest clear local minimum from 390 to 750 nm, and its place is only rough.", "r²SCAN puts the filled d bands of Ag too high, so any transitions from them begin too low, in a true metal by some tenths of an eV.", "The lowest plasmon is taken as the first energy at which ε₁ rises through zero with an ε₂ under 2, or under 5 if that zero is sharp. The strongest peak of energy loss can lie far higher. Over 8 eV ε₁ often grazes zero, so the plasmon can be many eV wide, and another zero could have counted. Its energy hasn't been tested against measurement."], "values": {"unscreened_plasma_energy_of_free_electrons_eV": 5.53, "least_unscreened_plasma_energy_over_polarisations_eV": 4.64, "polarisation_of_plasmon_and_onset": "along c", "lowest_plasmon_eV": 11.79, "interband_onset_eV": null, "reflectance_percent": {"450 nm": 79, "550 nm": 78, "633 nm": 77, "650 nm": 76}, "permittivity_at_633_nm": {"ε1": -25, "ε2": 30}, "dip_in_reflectance": {"wavelength_nm": 700, "reflectance_percent": 74}, "interband_ε2": {"0.5 eV": 99, "0.75 eV": 81, "1 eV": 68, "1.25 eV": 52, "1.5 eV": 36, "2 eV": 27, "3 eV": 8.1, "5 eV": 1.7}, "plasmonic_quality_−ε1/ε2_at_633_nm": 0.84, "colour_CIELAB": {"L*": 91, "a*": 0, "b*": -1, "C*": 1}, "sunlight_absorbed_by_an_opaque_piece_percent": 23, "daylight_through_a_10_nm_film_percent": 15, "width_of_hyperbolic_range_eV": 0.0, "absorption_of_a_small_sphere_in_water_um2_per_um3": {"400 to 700 nm": 8.4, "700 to 1350 nm": 2.6}, "mean_interband_ε2_from_800_to_2500_nm": 66}, "structure": {"cell": {"a": 8.425, "b": 6.904, "c": 5.199}, "sites": [["Mg", "8g", 0.1872, 0.3416, 0.25], ["Ag", "4c", 0, 0.6692, 0.25], ["Al", "4a", 0, 0, 0]], "relaxed_in": "r²SCAN", "starting_structure": "a calculated one from the Alexandria database"}, "ground_state": {"method": "r²SCAN", "program": "dft", "energy_above_hull_meV_per_atom": 16, "magnetic_order": "none"}, "notes_on_the_results": {"notes": ["The free electrons' plasma energy is 5.53 eV (4.6 along a, 5.8 along b and 6.0 along c). The plasmon is given for light polarised along c, where the crystal conducts best. With the transitions between bands, the lowest plasmon lies at 11.79 eV, where that polarisation's ε₁ rises through zero and ε₂, with the free electrons' part, is 0.60.", "For light polarised along c, the ε₂ of the transitions between bands is already over 1 at 0.3 eV, the lowest energy that is looked at, so no onset is given. A clear window, in which it stays under 1 just above the plasmon, is looked for only where the plasmon lies under 5 eV.", "At 633 nm, depending on the polarisation, it reflects 71% along a, 79% along b and 81% along c, a contrast of 10 points.", "The absorption of a small sphere of it in water has no strong, clear peak between 0.5 and 5 eV, but rises to 224 μm² per μm³ by 5 eV. The sphere's plasmon needs ε₁ near −3.5 and a small ε₂."]}, "run_times": {"this_property": ["r²SCAN single point with independent-particle optics (8 atoms, 420 k-points, 45 empty bands): 13 min on 4 vCPUs (AMD EPYC)."]}}